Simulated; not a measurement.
{"formula": "TlCl", "space_group": "Pm-3m", "property": "the band gap in LAK, TASK, mTASK or HLE17, semilocal stand-ins for a hybrid", "method": {"name": "a meta-GGA made for gaps, starting from the crystal as relaxed in r²SCAN+rVV10", "program": "VASP 6.6.1", "settings": {"functional": "LAK"}, "run_in": "LAK", "in_general": "Each meta-GGA is self-consistent on the ground state's structure and magnetic order, without spin–orbit coupling. In our tests against measured gaps, mean errors for s–p semiconductors and wide-gap insulators were: TASK +0.1 and −0.5 eV, mTASK +0.4 and +0.5, LAK −0.2 and −2.4, HLE17 −0.3 and −1.7, and r²SCAN −0.6 and −2.5. All were low for oxides with empty d shells, and TASK averaged −0.7 in oxides and fluorides. VASP gives the levels, and our own scripts find the band edges. Any check in GPAW calls Libxc through a wrapper of our own for LAK and HLE17, and makes some of its PAW files afresh."}, "values": {"band_gap_in_LAK_in_eV": 2.71, "excess_of_the_least_direct_gap_over_the_band_gap_in_LAK_in_eV": 0}, "structure": {"cell": {"a": 3.794}, "sites": [["Tl", "1a", 0, 0, 0], ["Cl", "1b", 0.5, 0.5, 0.5]], "relaxed_in": "r²SCAN+rVV10", "starting_structure": "a measured one from the Crystallography Open Database"}, "notes_on_the_results": {"notes": ["Band gap in LAK, by VASP, on the structure that r²SCAN+rVV10 gave: 2.71 eV, direct, at X.", "Band gap in r²SCAN+rVV10 itself, by our DFT code in the ground state: 2.36 eV, direct, at X."]}, "run_times": {"this_calculation": ["VASP, LAK ground state and band-edge search (2 atoms, 256 k-points): 95 s on 16 vCPUs (AMD EPYC)."]}}